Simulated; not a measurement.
{"formula": "CuZr6N4", "space_group": "Cmcm", "property": "electric field gradients and quadrupole couplings", "method": {"name": "r²SCAN", "program": "dft", "known_error": "In our tests on 74 crystals, 83 quadrupole couplings of various elements lay typically 10% from the measured ones, and within 25% four times in five, though small ones can be far off."}, "notes": ["The gradients are for atoms at rest. Vzz is the tensor's principal value of largest size. A coupling is the size of eQVzz/h, for the isotope's tabulated quadrupole moment Q (Stone, IAEA, INDC(NDS)-0833, 2021). A site's number counts its element's sites in the structure's order."], "values": {"sites": {"Cu": {"Vzz_1e21_V_per_m2": 2.55, "asymmetry": 0.44, "Vzz_axis": "along a", "isotope": "63Cu", "quadrupole_coupling_size_MHz": 13.6, "highest_NQR_line_MHz": 7.01}, "Zr1": {"Vzz_1e21_V_per_m2": -3.08, "asymmetry": 0.28, "isotope": "91Zr", "quadrupole_coupling_size_MHz": 13.1, "highest_NQR_line_MHz": 3.87}, "Zr2": {"Vzz_1e21_V_per_m2": 2.86, "asymmetry": 0.74, "isotope": "91Zr", "quadrupole_coupling_size_MHz": 12.2, "highest_NQR_line_MHz": 3.36}, "Zr3": {"Vzz_1e21_V_per_m2": -1.5, "asymmetry": 0.22, "isotope": "91Zr", "quadrupole_coupling_size_MHz": 6.4, "highest_NQR_line_MHz": 1.9}, "Zr4": {"Vzz_1e21_V_per_m2": -2.89, "asymmetry": 0.06, "isotope": "91Zr", "quadrupole_coupling_size_MHz": 12.3, "highest_NQR_line_MHz": 3.69}, "N1": {"Vzz_1e21_V_per_m2": -0.19, "asymmetry": 0.74, "isotope": "14N", "quadrupole_coupling_size_MHz": 0.093, "highest_NQR_line_MHz": 0.087}, "N2": {"Vzz_1e21_V_per_m2": -0.8, "asymmetry": 0.37, "isotope": "14N", "quadrupole_coupling_size_MHz": 0.394, "highest_NQR_line_MHz": 0.332}}}, "structure": {"cell": {"a": 3.303, "b": 10.992, "c": 17.091}, "sites": [["Cu", "4c", 0, 0.1553, 0.25], ["Zr", "4a", 0, 0, 0], ["Zr", "4c", 0, 0.8432, 0.25], ["Zr", "8f", 0, 0.2756, 0.0794], ["Zr", "8f", 0, 0.4632, 0.6523], ["N", "8f", 0, 0.0946, 0.6212], ["N", "8f", 0, 0.3626, 0.5396]], "relaxed_in": "r²SCAN", "starting_structure": "a calculated one from the Alexandria database"}, "ground_state": {"method": "r²SCAN", "program": "dft", "energy_above_hull_meV_per_atom": 5, "magnetic_order": "none"}, "notes_on_the_results": {"notes": ["By Löwdin's projections, Cu's d orbitals hold 9.60 electrons, and dxy + dx²−y² − (dxz + dyz)/2 − dz² is −0.01, with z along the axis of Vzz. These counts move charge from anions to cations, so they compare only between sites with like neighbours, and to about 0.03 electron. A positive imbalance makes Vzz more positive, but uneven p orbitals, which aren't counted, often outweigh it.", "At Zr1, Zr2, Zr3, Zr4, N1 and N2, a coarser mesh of k-points may change the gradient by up to a quarter, or by 0.04 × 10²¹ V/m² where it is small."]}, "run_times": {"this_property": ["r²SCAN single point with electric field gradients, 2 runs (22 atoms): 16 s (300 k-points) and 36 s (588 k-points) on 16 vCPUs (AMD EPYC).", "r²SCAN single point (22 atoms, 300 k-points): 29 s on 16 vCPUs (AMD EPYC).", "Together these used 22 vCPU-minutes."]}}